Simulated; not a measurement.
{"formula": "Se2S", "space_group": "P1", "property": "Bader charges", "method": {"name": "r²SCAN+rVV10, with Bader's analysis of the density", "program": "our DFT code", "known_error": "In our tests on over 100 crystals, our DFT code's and VASP's mean charges of an element differed by 0.01 e in the median, and by about 0.3 e at most, in perchlorates, where our DFT code's match a calculation with all the electrons."}, "notes": ["A Bader charge is not an oxidation state: in a salt it's usually smaller, and in an alloy it also counts how the atoms share the space.", "Our own script averages the atoms' charges, and gives any maximum of the density on a bond between two like atoms of a non-metal or metalloid to those atoms.", "The remaining notes are on the crystal's structure and ground state.", "The gap in r²SCAN+rVV10 is typically 20 to 30% too narrow, by our tests."], "caution": "The crystal's structure or ground state is in some doubt; see the notes after the results.", "structure": {"cell": {"a": 4.681, "b": 4.646, "c": 8.367, "alpha": 86.82, "beta": 70.66, "gamma": 85.27}, "sites": [["Se", "1a", 0, 0, 0], ["Se", "1a", -0.0009, 0.3594, 0.3966], ["Se", "1a", 0.3167, 1.0237, 0.4926], ["Se", "1a", 0.7984, 0.6817, 0.8636], ["S", "1a", 0.6353, 0.3498, 0.0663], ["S", "1a", 0.5599, 0.3081, 0.5997]], "relaxed_in": "r²SCAN+rVV10", "starting_structure": "a calculated one from the Alexandria database"}, "values": {"mean_charges_e": {"Se": 0.13, "S": -0.26}, "mean_basin_volumes_Å3": {"Se": 29.5, "S": 26.4}}, "ground_state": {"method": "r²SCAN+rVV10", "program": "our DFT code", "energy_above_hull_meV_per_atom": 56, "magnetic_order": "none"}, "notes_on_the_results": {"notes": ["The remaining notes are on the crystal's structure and ground state.", "The crystal's relaxation moved far from the starting structure.", "Another structure of this formula, one built by analogy with a form of TeSe₂, in space group C2, lies 20 meV per atom below the crystal."]}, "run_times": {"this_property": ["Our DFT code, r²SCAN+rVV10 single point with Bader charges (6 atoms, 224 k-points): 13 s on 16 vCPUs (AMD EPYC)."]}}